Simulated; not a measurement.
{"formula": "YNiAs2", "space_group": "P4/nmm", "property": "plasma frequency and Fermi velocity", "method": {"name": "r²SCAN", "program": "The DFT code and BoltzTraP2 26.3.1", "known_error": "In our tests on 28 metals, its plasma frequencies missed the measured ones by 13% in the median and were mostly too high, most of all in the magnets Fe and FeSn, at 1.7 and 2.6 times the measured."}, "notes": ["BoltzTraP2 interpolated the bands from 900 irreducible k-points. The sums over the Fermi surface are at 300 K, without spin–orbit coupling. The plasma frequency is Drude's, unscreened. All electrons are taken to have one mean free path λ, which isn't calculated. Correlations that make electrons heavier are left out."], "structure": {"origin_choice": 2, "cell": {"a": 3.933, "c": 9.444}, "sites": [["Y", "2c", 0.25, 0.25, 0.2603], ["Ni", "2a", 0.75, 0.25, 0], ["As", "2b", 0.75, 0.25, 0.5], ["As", "2c", 0.25, 0.25, 0.8622]], "relaxed_in": "r²SCAN", "starting_structure": "a calculated one from the Alexandria database"}, "values": {"plasma_frequency_eV": 4.11, "rms_fermi_velocity_1e5_m_per_s": 3.76, "resistivity_times_mean_free_path_1e-16_ohm_m2": 13.3, "lowest_plasma_frequency_eV": 2.68, "highest_plasma_frequency_eV": 4.67, "resistivity_times_mean_free_path_along_best_axis_1e-16_ohm_m2": 10.4, "resistivity_times_mean_free_path_along_worst_axis_1e-16_ohm_m2": 29.7}, "ground_state": {"method": "r²SCAN", "program": "dft", "energy_above_hull_meV_per_atom": 97, "magnetic_order": "none"}, "notes_on_the_results": {"notes": ["The plasma frequency is 4.67 eV in the ab plane and 2.68 along c, with a root mean square of 4.11. On their own k-mesh, these sums have 0.84 states per eV and atom at the Fermi level.", "The resistivity times λ is 10.4 × 10⁻¹⁶ Ω m² in the ab plane and 29.7 along c, with a harmonic mean of 13.3."]}, "run_times": {"this_property": ["r²SCAN single point with band energies, 2 runs (8 atoms, 294 k-points): 17 s (bands at 60 k-points) and 21 s (bands at 147 k-points) on 4 vCPUs (AMD EPYC).", "r²SCAN single point with band energies, 5 runs (8 atoms, 294 k-points): from 10 s (bands at 355 k-points) to 16 s (bands at 900 k-points) on 16 vCPUs (AMD EPYC), summing to 60 s.", "BoltzTraP2, band interpolation and Boltzmann transport, 4 runs (8 atoms, 6 bands): from 4 s (60 irreducible k-points) to 9 s (900 irreducible k-points) on 4 vCPUs (AMD EPYC), summing to 23 s.", "Together these used 20 vCPU-minutes."]}}